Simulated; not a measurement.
{"formula": "Mg2IrIn", "space_group": "I-4m2", "property": "optical response and colour of a metal", "method": {"name": "r²SCAN", "program": "dft", "known_error": "In our tests on 21 metals, its reflectance near 633 nm missed the measured one by 4 percentage points in the median, but by 19 to 28 in copper, TiN and AuAl₂, and in an earlier test by 38 in VN."}, "notes": ["The spectrum is that of independent particles, without local fields or spin–orbit coupling. The free electrons' damping isn't calculated, but taken as 0.1 eV. The transitions between bands are smeared by 0.1 eV, and their lifetimes, which would smooth peaks and dips, are left out.", "A reflectance is a flat surface's at normal incidence, and the colour is that of its mirror reflection in daylight. They and ε are means over polarisations. The film is free-standing and has that mean ε, and the sunlight is AM1.5G. The sphere is far smaller than the wavelength, and a value for a range is a mean over photon energy.", "The lowest plasmon is taken as the first energy at which ε₁ rises through zero with an ε₂ under 2, or under 5 if that zero is sharp. The strongest peak of energy loss can lie far higher. Over 8 eV ε₁ often grazes zero, so the plasmon can be many eV wide, and another zero could have counted. Its energy hasn't been tested against measurement."], "caution": "The crystal's structure or ground state is in some doubt; see the notes after the results.", "structure": {"cell": {"a": 4.11, "c": 8.219}, "sites": [["Mg", "2a", 0, 0, 0], ["Mg", "2c", 0, 0.5, 0.25], ["Ir", "2b", 0, 0, 0.5], ["In", "2d", 0, 0.5, 0.75]], "relaxed_in": "r²SCAN", "starting_structure": "a calculated one from the Alexandria database"}, "values": {"unscreened_plasma_energy_of_free_electrons_eV": 5.18, "least_unscreened_plasma_energy_over_polarisations_eV": 4.47, "polarisation_of_plasmon_and_onset": "across c", "lowest_plasmon_eV": 14.34, "interband_onset_eV": null, "reflectance_percent": {"450 nm": 51, "550 nm": 49, "633 nm": 46, "650 nm": 47}, "permittivity_at_633_nm": {"ε1": 8.4, "ε2": 17}, "interband_ε2": {"0.5 eV": 14, "0.75 eV": 19, "1 eV": 11, "1.25 eV": 8.5, "1.5 eV": 10, "2 eV": 17, "3 eV": 17, "5 eV": 7.8}, "colour_CIELAB": {"L*": 75, "a*": -2, "b*": -3, "C*": 4}, "sunlight_absorbed_by_an_opaque_piece_percent": 47, "daylight_through_a_10_nm_film_percent": 22, "width_of_hyperbolic_range_eV": 0.0, "absorption_of_a_small_sphere_in_water_um2_per_um3": {"400 to 700 nm": 12, "700 to 1350 nm": 7.9}, "mean_interband_ε2_from_800_to_2500_nm": 13}, "ground_state": {"method": "r²SCAN", "program": "dft", "energy_above_hull_meV_per_atom": 63, "magnetic_order": "none"}, "notes_on_the_results": {"notes": ["The free electrons' plasma energy is 5.18 eV (5.5 across c and 4.5 along c). The plasmon is given for light polarised across c, where the crystal conducts best. That polarisation's ε₁ first rises through zero at 1.36 eV, but with an ε₂ of 10 that is too damped to count as a plasmon. The lowest zero that is sharp, or has little loss, is the plasmon at 14.34 eV.", "Up to 8 eV, the mean ε₂ of the transitions between bands has local peaks of 20 at 0.7 eV and 21 at 2.4 eV. For light polarised across c, the ε₂ of the transitions between bands is already over 1 at 0.3 eV, the lowest energy that is looked at, so no onset is given. A clear window, in which it stays under 1 just above the plasmon, is looked for only where the plasmon lies under 5 eV.", "At 633 nm, depending on the polarisation, it reflects 43% across c and 52% along c, a contrast of 9 points.", "Between 0.5 and 5 eV, a small sphere of it in water absorbs with its most prominent peak at 1.26 eV, where its cross-section for each volume is 11 μm² per μm³ and ε is −3.5 + 9.9i for the polarisation that absorbs most. By 5 eV that cross-section has risen further, to 68. The sphere's plasmon needs ε₁ near −3.5 and a small ε₂.", "From 2.58 eV to 3.33 eV, ε₁ is negative for one polarisation and positive for another, and that is the widest of several such stretches. But to count as hyperbolic it has to be larger in size than ε₂ in both, and no such range is 0.05 eV wide. Within that stretch it comes nearest at 3.14 eV, where ε is 2.7 + 16i across c and −3.8 + 21i along c.", "The remaining notes are on the crystal's structure and ground state.", "The crystal lies 63 meV per atom above another structure of this formula, one from OQMD in space group P6_3/mmc."]}, "run_times": {"this_property": ["r²SCAN single point with independent-particle optics (4 atoms, 864 k-points, 53 bands, k·p interpolation between the k-points): 51 s on 4 vCPUs (Intel Xeon)."]}}